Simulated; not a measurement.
{"formula": "VFe3Ni12", "space_group": "P4/mmm", "property": "magnetocrystalline anisotropy and orbital moments", "method": {"name": "r²SCAN with spin–orbit coupling, in the projected form, by second variation, summed by tetrahedra", "program": "dft", "known_error": "On 20 ferromagnetic metals in our tests, given their measured structures and orders, it had the measured easy direction for 16 and the anisotropy constant within a factor of two for 10, but another order can reverse its sign. r²SCAN has no unique form for spins that can tilt. On 60 random magnets with small cells, in the DFT code but with smearing, older PAW data and coarser k-meshes, the spin–orbit part in its multicollinear form, which we trust less, differed from the projected form's by a median of 21%, and had the other sign for 6. In the projected form, second variation came within 10% of self-consistent runs for 56 of the 58 of those that had both."}, "notes": ["The anisotropy is for 0 K, and includes the dipolar energy. We haven't tested the orbital moments against measurements.", "The remaining notes are on the crystal's structure and ground state.", "r²SCAN puts the magnetic metals Cr, Fe and Co too low in energy beside many of their compounds, so one that has been made can seem unstable, most of all where that element is among its competing phases.", "r²SCAN can give a metal moments that are too large, or that the real one lacks, and can choose the wrong order."], "caution": "The crystal's structure or ground state is in some doubt; see the notes after the results.", "values": {"anisotropy_constant_MJ_per_m3": -0.55, "anisotropy_energy_meV_per_magnetic_atom": -0.059, "easy_plane_at_right_angles_to": "c", "direction_is_clear_of_the_k_point_error": true, "orbital_moments_μB": {"spins along c": {"Fe1": 0.053, "Fe2": 0.054, "Ni2": 0.043, "Ni3": 0.043, "Ni4": 0.029, "Ni5": 0.044}, "spins along a": {"Fe1": 0.053, "Fe2": 0.054, "Ni2": 0.041, "Ni3": 0.045, "Ni4": 0.027, "Ni5": 0.044}}}, "structure": {"cell": {"a": 3.514, "c": 14.075}, "sites": [["V", "1a", 0, 0, 0], ["Fe", "1b", 0, 0, 0.5], ["Fe", "2g", 0, 0, 0.2516], ["Ni", "1c", 0.5, 0.5, 0], ["Ni", "1d", 0.5, 0.5, 0.5], ["Ni", "2h", 0.5, 0.5, 0.2496], ["Ni", "4i", 0, 0.5, 0.1242], ["Ni", "4i", 0, 0.5, 0.3751]], "relaxed_in": "r²SCAN", "starting_structure": "a calculated one from the Alexandria database"}, "ground_state": {"method": "r²SCAN", "program": "dft", "energy_above_hull_meV_per_atom": 15, "magnetic_order": "antiferromagnetic", "kind_of_order_is_decided_in_this_method": false}, "notes_on_the_results": {"notes": ["In the calculated order, spins are parallel out to 6.99 Å, and opposed in 1/5 of the Ni3–Ni3 pairs at 7.03 Å and in none of the Ni5–Ni5 pairs at 7.03 Å. That leaves out the Ni atoms with smaller moments. An element's sites are numbered as they come in the structure. The real crystal's pattern can be another.", "Spin–orbit coupling is added to the collinear state by second variation. In r²SCAN the spin moments within atomic spheres are Fe1 ±3.22, Fe2 ±3.24, Ni2 ±0.76, Ni3 ±0.77, Ni4 ±0.50, Ni5 ±0.80 μB. The magnetic atoms are taken to be those of Fe1, Fe2, Ni2, Ni3 and Ni5.", "The spins lie in the plane at right angles to c. Along c they cost 0.059 meV per magnetic atom more, so K = −0.55 MJ/m³, to within about 0.02 from the k-points and how they are summed.", "In meV per magnetic atom, the energy along a less that along c is made of +0.002 from spin–orbit coupling in second variation with smearing, +0.003 from removing the smearing and −0.064 from the dipolar fields between the atoms (without a sample's shape). Half the change in each element's spin–orbit energy is V −0.001, Fe +0.002, Ni +0.001. That splits what two elements cause together equally between them, and would add up to the first part if second order were exact. The shares leave out what removing the smearing adds, so they are at best a rough guide to which element causes the anisotropy.", "Orbital moments are means over a site's atoms, projected on orthogonalised (Löwdin) atomic orbitals, in second variation, and positive where parallel to the atom's spin.", "The dipolar part is summed over the spin density of the run without spin–orbit coupling. It leaves out each atom's field on itself, taking an atom to be all the points that lie nearest to it. With touching spheres as the atoms, it would be −0.063 meV per magnetic atom, in place of −0.064.", "In its projected form, r²SCAN sees the spin density only along the direction that is being tested, so a tilt of the spins away from that direction has no exchange field.", "The finest k-mesh has 1,296 points. The directions' energies are summed on it by tetrahedra, which have no smearing but converge more slowly with the k-mesh. The density, the spin and orbital moments and the elements' shares have a Gaussian smearing of 0.1 eV. The PAW data and the cutoff, of 561 eV, are the defaults of the DFT code.", "The remaining notes are on the crystal's structure and ground state.", "The magnetic order is undecided, since the lowest states are too close to rank with confidence."]}, "run_times": {"this_property": ["r²SCAN single point (32 atoms, 162 k-points, spin-polarised): 30 s on 16 vCPUs (Intel Xeon).", "NumPy and SciPy, dipolar sum over the spin density: 14 s on 16 vCPUs (Intel Xeon).", "r²SCAN single point with force-theorem magnetic anisotropy, continued from the converged state, 2 runs (32 atoms, 162 k-points, spin-polarised): 2.5 min and 8.0 min (1,296-point k-mesh for the non-self-consistent bands) on 16 vCPUs (Intel Xeon).", "Together these used 3.0 vCPU-hours."]}}